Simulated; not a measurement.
{"formula": "C6H16CaN14O10", "space_group": "P-1", "property": "refractive index and optical absorption", "method": {"name": "r²SCAN+rVV10 by independent particles, moved to HSE06's gap, without excitons, local fields, phonons or spin–orbit coupling", "program": "dft", "known_error": "In our tests on three crystals of molecules or rare-gas atoms the refractive index was 6 to 9% too high, partly because their relaxed cells are denser than the measured ones."}, "notes": ["Local fields, which are strong in a molecule or a molecular ion, would lower the index most along its bonds, and can halve the birefringence, though they hardly changed a carbonate's.", "The onsets rest on HSE06's gap, which is too narrow in such crystals, and leave out excitons, which lower a real edge and so take back much of that error, or reverse it. In our two tests, that gap lay 0.3 and 0.4 eV above the measured edge of absorption.", "Coordinates of k are in the reciprocal axes of the conventional cell."], "caution": "The crystal's structure or ground state is in some doubt; see the notes after the results.", "values": {"refractive_index_at_long_wavelengths": 1.83, "electronic_permittivity": 3.35, "refractive_index_at_589_nm": 2.27, "refractive_index_at_589_nm_by_polarisation": {"at 26° from c": 1.44, "at 39° from b": 1.82, "at 51° from b": 3.18}, "birefringence_at_long_wavelengths": 0.781, "birefringence_at_589_nm": 1.735, "abbe_number": null, "onset_of_direct_absorption_at_1_per_μm_eV": 2.32, "onset_above_band_gap_eV": 0.03, "onset_of_direct_absorption_at_10_per_μm_eV": 2.32, "direct_absorption_at_589_nm_per_μm": 0, "efficiency_of_an_ideal_solar_cell_0.5_μm_thick_by_direct_absorption_percent": 15.0}, "structure": {"cell": {"a": 5.561, "b": 9.204, "c": 10.007, "alpha": 102.26, "beta": 97.89, "gamma": 104.74}, "sites": [["Ca", "1a", 0, 0, 0], ["C", "2i", 0.0198, 0.3455, 0.6702], ["C", "2i", 0.2688, 0.3887, 0.7539], ["C", "2i", 0.3267, 0.8084, 0.4503], ["O", "2i", 0.0525, 0.7608, 0.0065], ["O", "2i", 0.1104, 0.8063, 0.3683], ["O", "2i", 0.1172, 0.2684, 0.3935], ["O", "2i", 0.186, 0.9762, 0.7994], ["O", "2i", 0.411, 0.1356, 0.1302], ["N", "2i", 0.1073, 0.5693, 0.3803], ["N", "2i", 0.3302, 0.6689, 0.4592], ["N", "2i", 0.3666, 0.4876, 0.1275], ["N", "2i", 0.3735, 0.282, 0.7879], ["N", "2i", 0.3986, 0.637, 0.1378], ["N", "2i", 0.4277, 0.5327, 0.8051], ["N", "2i", 0.48, 0.0613, 0.487], ["H", "2i", 0.0918, 0.3321, 0.0409], ["H", "2i", 0.0674, 0.8946, 0.7196], ["H", "2i", 0.0986, 0.3667, 0.3774], ["H", "2i", 0.1835, 0.722, 0.0507], ["H", "2i", 0.2384, 0.0759, 0.7745], ["H", "2i", 0.2984, 0.2847, 0.4176], ["H", "2i", 0.4888, 0.2483, 0.1595], ["H", "2i", 0.4509, 0.9088, 0.8462]], "relaxed_in": "r²SCAN+rVV10", "starting_structure": "a measured one from the Crystallography Open Database"}, "ground_state": {"method": "r²SCAN+rVV10", "program": "dft", "energy_above_hull_meV_per_atom": 262, "magnetic_order": "none"}, "notes_on_the_results": {"notes": ["Every transition is moved up by 0.63 eV, which makes the least direct gap 2.32 eV, as in HSE06. The band gap in HSE06 is 2.29 eV, and without phonons nothing is absorbed between the two.", "The transition across r²SCAN+rVV10's least direct gap, at the zone-boundary point k = (0, 0, 0.5), is allowed: its Kane energy 2|p|²/m is 1.13 eV, as a mean over polarisations.", "Some polarisation reaches 1 per μm at 2.32 eV, and each has done so by 3.35 eV. But they don't all reach it at once until 3.59 eV.", "Up to 9 eV, the mean ε₂, smoothed by 0.1 eV, has 5 peaks, of which the lowest in energy and the most prominent are 5.2 at 2.4 eV, 1.6 at 4.7 eV, 1.2 at 5.8 eV and 1.9 at 7.8 eV.", "The mean index doesn't rise from 656 nm to 486, where it is 2.08 and 1.85, so it has no Abbe number.", "Sunlight (AM1.5G) offers 9.1 mA/cm² above the band gap of 2.29 eV, of which a film 500 nm thick on a mirror, with no reflection at its front, absorbs 8.2. With only the radiative loss of a perfect absorber with that gap, a film's efficiency would be 15.0%.", "The remaining notes are on the crystal's structure and ground state.", "In our tests on crystals of molecules, so narrow a gap in r²SCAN+rVV10 was typically 25 to 40% narrower than HSE06's, which may itself be too narrow."]}, "run_times": {"this_property": ["HSE06 single point with band energies (47 atoms, 24 k-points, bands at 4 k-points): 28 s on 32 vCPUs (AMD EPYC).", "r²SCAN+rVV10 single point with independent-particle optics (47 atoms, 40 k-points, 20-point k-mesh for the optics, 210 bands, k·p interpolation between the k-points): 30 s on 16 vCPUs (AMD EPYC).", "r²SCAN+rVV10 single point with independent-particle optics (47 atoms, 40 k-points, 1 k-point for the optics, 67 empty bands): 26 s on 16 vCPUs (AMD EPYC).", "Together these used 30 vCPU-minutes."]}}